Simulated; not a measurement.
{"property": "binding of a point defect to a dislocation", "host": "GaN", "host_structure": "wurtzite", "dislocation": "threading edge (a-type) dislocation", "burgers_vector": "1/3⟨11-20⟩, 3.18 Å long", "line": "[0001]", "glide_plane": "{1-100}", "form": "8 ring (rings as seen along the line), which in r²SCAN lies 0.12 eV/Å above the lowest form found", "defect": "B in place of Ga", "series": ["Substitutes for Ga, and its vacancy, at the threading edge (a-type) dislocation (8 ring) in GaN, by defect", "B in place of Ga at the dislocations of GaN, by dislocation"], "definition": "The defect's energy in the perfect crystal less that at its best place found at the core, each over the same cell without it, so that a positive value means attraction. The defect is defined by the atoms added and removed, and may take any shape. The main value has the Fermi level at the middle of each method's own gap, and on each side the charge that HSE06 makes stable there, among those found. The cores' own bands keep their filling.", "cell": "A periodic cell of 680 atoms, 10.4 Å long along the line, has two straight dislocations of opposite sign. Each lies 18 Å from the nearest other, and the cell was strained to cancel its mean stress, except along the line. One dislocation takes the defect.", "method": "Plane-wave PAW DFT in our DFT code, at 0 K, with no vibrations or spin–orbit coupling. Every run has a cutoff of 330 eV (the middle of its fade, and below the program's default for many elements) and Gaussian smearing of 0.01 eV. r²SCAN relaxed the structures, at its own lattice. The values in HSE06 and a dielectric-dependent r²SCAN hybrid (18.4% exact exchange, which is 1/ε∞ in r²SCAN) are single points on those. Each supercell's energy follows our DFT code's search for lower electronic states, magnetic ones included. The reference is a perfect supercell of 672 atoms with the same length along the line. Forces are under 0.02 eV/Å, at the k-point (¼, ¼, ¼). Charged cells have Kumagai and Oba's correction, with r²SCAN's static permittivity (a mean of 9.9), and the two cells are aligned by the potential at the atoms farthest from the cores. A charge counts only where our own test finds its carriers bound to the defect, and not spread through the cell or along a core. A carrier that only a hybrid's own relaxation would trap is missed.", "search": "At the core the learned potential PET-MAD made 61 relaxations, from unlike sites and from random leaps. At each charge of the main search another learned potential relaxed 41 starts. DFT relaxed 5 structures: the lowest of those and some sites picked for their strain or bonding, and at other charges its own lowest. The perfect crystal was searched likewise, with 5 in DFT.", "known_errors": "This kind of calculation missed its small check against measurements. In Si, r²SCAN binds neutral O 44% and neutral B 90% more strongly than measured, and neutral Au 53% more weakly, though measurements average over sites. A weaker check of sites, mostly against images of nitride alloys, passed with 9 of 10: in eight cases in GaN, AlN and diamond (four from one experiment) r²SCAN puts the solute on the observed side of the core, as its size alone would, and in GaN it picks the dislocation that gathers more Al, but not the one that gathers more Mg. Binding energies in other hosts, and the charge levels, are unchecked. In 15 repeats, a cell with 1.8 times the atoms changed r²SCAN's binding by 0.025 eV (3%) on average, and by up to 0.08 eV (20%) for a charged dopant in GaAs. In 5, a longer line changed it by 0.016 eV (1%) on average. In 29 random cases, two searches from different seeds, one twice as wide and neither with exchanges of atoms, gave main values within 0.05 eV in 25. For a vacancy and an interstitial in SiC they differed by 0.6 and 0.7 eV (19 and 66%). In 6 cases the energy at some charge differed by over 0.1 eV, so the other charges and the levels are less sure. On 67 bindings in 14 semiconductors, r²SCAN in VASP differed by 0.024 eV (2%) on average, and at most by 0.18 eV (43%), for Cu in InP. That leaves out five in which VASP ended in another spin state, and those in which it gave no value. In 58 tests of r²SCAN, PBEsol and RPBE on small cells, these settings gave forces within 0.5% of those at 600 eV with the default cores.", "charge": {"at_the_core": 0, "in_the_perfect_crystal": 0}, "binding_energy_eV": {"r²SCAN": 3.69, "HSE06": 3.82, "dielectric-dependent r²SCAN hybrid": 3.99}, "agreement": "All find attraction. They span 0.30 eV, or 8% of their mean size.", "by_charge": {"+2": {"r²SCAN at the core": "not calculated", "r²SCAN in the perfect crystal": "leaves holes in a band"}, "+1": {"r²SCAN at the core": "leaves holes in a band", "r²SCAN in the perfect crystal": "not calculated"}, "0": {"r²SCAN at the core": "3 N at 1.41–1.48 Å, 0.0 μB", "r²SCAN in the perfect crystal": "4 N at 1.66–1.68 Å, 0.0 μB", "binding_eV": {"r²SCAN": 3.69, "HSE06": 3.82}}, "−2": {"r²SCAN at the core": "not calculated", "r²SCAN in the perfect crystal": "leaves electrons in a band"}}, "charge_levels": {"about": "Transitions between the charges that count, in eV above the perfect crystal's valence edge, so with no shallow, hydrogen-like ones. HSE06 has only the charges that r²SCAN makes stable, or nearly so, in or near its gap, at the core or in the crystal. The core's are given only within the window in which the clean core stays neutral, as judged by the clean array's bands and by opening or forming a bond to trap two carriers, with like trials of one. Here it's narrowed by a deeper trap, which separate runs found by relaxing a guest's charged form without the guest.", "r²SCAN": {"crystal's_gap": 2.37, "in_the_perfect_crystal": "none found", "window": [0.5, 2.03], "at_the_core": "none found", "binding_eV_with_the_Fermi_level_at_the_window's_ends": [3.69, 3.69]}, "HSE06": {"crystal's_gap": 3.21, "in_the_perfect_crystal": "none found", "window": [0.65, 2.76], "at_the_core": "none found", "binding_eV_with_the_Fermi_level_at_the_window's_ends": [3.82, 3.82]}}, "by_place": {"about": "r²SCAN's binding at each unlike place that it relaxed, with the charge 0 there and in the perfect crystal.", "columns": ["x from the core's middle (Å)", "y", "the clean site's volume (% over the crystal's)", "nearest atoms", "binding (eV)"], "rows": [[-0.1, -1.1, 6.8, "3 N at 1.41–1.48 Å", 3.69], [1.4, -1.4, -8.3, "4 N at 1.50–1.67 Å", 1.84], [0.9, 2.8, 15.6, "3 N at 1.42–1.60 Å", 1.2], [-12.0, 0.3, -1.0, "4 N at 1.64–1.68 Å", 0.18, "between the dislocations"]]}, "structures_in_r²SCAN": {"about": "Of the main states. Atoms are given in Å from the guest, with z along the line, and at the core y normal to {1-100}. The crystal's nearest neighbours are 1.95 Å apart. A Löwdin charge depends on its basis, and suits only a comparison of the two places.", "clean_core": {"period_ang": 5.18, "in_5.18_ang_of_line": {"rings_of_3_4_5_or_7_atoms": {}, "atoms_without_their_four_usual_neighbours": {"Ga bonded to 3 N": 1, "N bonded to 3 Ga": 1}}, "shortest_and_longest_bonds_ang": {"Ga–N": [1.82, 2.22]}, "least_and_greatest_bond_angle_deg": [90, 129]}, "at_the_core": {"ang_from_the_core's_middle": 1.1, "side": "the extra half-plane's (compressed)", "clean_site's_Voronoi_volume_percent_over_the_crystal's": 6.8, "clean_site's_neighbours": {"N": 3}, "electron's_potential_energy_at_the_clean_site_over_the_far_atoms'_eV": -0.44, "nearest_atoms": "3 N at 1.41–1.48 Å", "ang_off_its_site": 0.4, "host_atoms_that_moved_over_0.3_bonds": 1, "Lowdin_charge_e": 0.36, "moment_added_to_the_cell_muB": 0.0, "atoms": ["B 0.00 0.00 0.00", "N 0.00 0.35 1.37", "N 1.27 -0.31 -0.70", "N -1.27 -0.30 -0.70", "Ga -1.48 -2.13 -0.06", "Ga 1.48 -2.14 -0.06", "Ga 2.55 0.96 -0.04", "Ga -2.55 0.97 -0.04", "Ga -1.41 -0.28 2.42", "Ga 1.41 -0.30 2.42", "Ga -1.41 -0.25 -2.64", "Ga 1.41 -0.27 -2.64", "N -1.49 -2.12 1.86", "N 1.50 -2.13 1.85", "N 0.00 -3.11 -0.74", "N 1.91 2.73 -0.68", "N -1.93 2.75 -0.67", "N 0.01 0.71 -3.36", "N 2.70 0.99 1.89", "N -2.69 1.01 1.89", "Ga -0.01 3.46 -0.02"]}, "in_the_perfect_crystal": {"nearest_atoms": "4 N at 1.66–1.68 Å", "ang_off_its_site": 0.01, "host_atoms_that_moved_over_0.3_bonds": 0, "Lowdin_charge_e": 0.41, "moment_added_to_the_cell_muB": 0.0, "relaxation_volume_from_the_cell's_pressure_ang3": -13.2, "atoms": ["B 0.00 0.00 0.00", "N -1.36 -0.78 -0.55", "N 0.00 1.57 -0.55", "N 1.36 -0.78 -0.55", "N 0.00 0.00 1.68", "Ga 1.56 -0.90 2.52", "Ga -1.56 -0.90 2.52", "Ga 0.00 1.80 2.52", "Ga -1.54 -2.69 0.01", "Ga 3.10 0.02 0.01", "Ga -3.10 0.02 0.01", "Ga 1.54 -2.69 0.01", "Ga 1.56 2.68 0.01", "Ga -1.56 2.68 0.01", "Ga 0.00 1.78 -2.54", "Ga -1.54 -0.89 -2.54", "Ga 1.54 -0.89 -2.54", "N 0.00 0.00 -3.27"]}}, "run_times": ["r²SCAN relaxation of the host alone in the dipole's cell, with a search for lower electronic states, in our DFT code (680 atoms): 1,029 s on 32 vCPUs (AMD EPYC).", "a search of a defect's sites and shapes, with the learned potential PET-MAD, 2 runs (672 to 680 atoms): 233 to 642 s each on 16 vCPUs (AMD EPYC).", "r²SCAN relaxation of the defect in the dipole's cell, with a search for lower electronic states, in our DFT code, 5 runs (680 atoms): 39 to 105 s each on one H100.", "relaxations with a learned potential, and not DFT, 7 runs (672 to 680 atoms): 6 to 18 s each on one shared H100.", "r²SCAN relaxation of the host after the guest has left, in the dipole's cell, with a search for lower electronic states, in our DFT code, 2 runs (680 atoms): 46 to 53 s each on one H100.", "HSE06 single point of the defect in the dipole's cell, with a search for lower electronic states, in our DFT code (680 atoms): 89 s on one H100.", "HSE06 single point of the host alone in the dipole's cell, with a search for lower electronic states, in our DFT code (680 atoms): 77 s on one H200.", "r²SCAN relaxation of carriers that the clean core traps, in the dipole's cell, with a search for lower electronic states, in our DFT code, 2 runs (680 atoms): 3,060 to 13,334 s each on 32 vCPUs (AMD EPYC).", "r²SCAN relaxation of carriers that the clean core traps, in the dipole's cell, with a search for lower electronic states, in our DFT code, 7 runs (680 atoms): 47 to 89 s each on one H100.", "HSE06 single point of carriers that the clean core traps, in the dipole's cell, with a search for lower electronic states, in our DFT code (680 atoms): 86 s on one H100.", "dielectric-dependent r²SCAN hybrid single point of the defect in the dipole's cell, with a search for lower electronic states, in our DFT code (680 atoms): 109 s on one H100.", "dielectric-dependent r²SCAN hybrid single point of the host alone in the dipole's cell, with a search for lower electronic states, in our DFT code (680 atoms): 110 s on one H100.", "r²SCAN relaxation of the host alone in the perfect supercell, with a search for lower electronic states, in our DFT code (672 atoms): 531 s on 32 vCPUs (AMD EPYC).", "r²SCAN relaxation of the defect in the perfect supercell, with a search for lower electronic states, in our DFT code, 5 runs (672 atoms): 36 to 70 s each on one H100.", "HSE06 single point of the defect in the perfect supercell, with a search for lower electronic states, in our DFT code (672 atoms): 83 s on one H100.", "HSE06 single point of the host alone in the perfect supercell, with a search for lower electronic states, in our DFT code (672 atoms): 81 s on one H100.", "dielectric-dependent r²SCAN hybrid single point of the defect in the perfect supercell, with a search for lower electronic states, in our DFT code (672 atoms): 114 s on one H100.", "dielectric-dependent r²SCAN hybrid single point of the host alone in the perfect supercell, with a search for lower electronic states, in our DFT code (672 atoms): 99 s on one H200."]}